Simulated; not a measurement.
{"formula": "SrCa2PdPt8", "space_group": "R-3m", "property": "Bader charges", "method": {"name": "r²SCAN, with Bader's analysis of the density", "program": "our DFT code", "known_error": "In our tests on over 100 crystals, our DFT code's and VASP's mean charges of an element differed by 0.01 e in the median, and by about 0.3 e at most, in perchlorates, where our DFT code's match a calculation with all the electrons."}, "notes": ["Sites are numbered by element in the order of the structure's list, and are given only where an element's atoms differ by 0.05 e or more.", "A Bader charge is not an oxidation state: in a salt it's usually smaller, and in an alloy it also counts how the atoms share the space.", "Our own script averages the atoms' charges, and gives any maximum of the density on a bond between two like atoms of a non-metal or metalloid to those atoms.", "Electrons between the atoms, as in an electride, count as an atom's unless the density has a maximum there.", "The values leave out spin–orbit coupling."], "structure": {"cell": {"a": 5.422, "c": 26.34}, "sites": [["Sr", "3a", 0, 0, 0], ["Ca", "6c", 0, 0, 0.141], ["Pd", "3b", 0, 0, 0.5], ["Pt", "6c", 0, 0, 0.3324], ["Pt", "18h", 0.1653, 0.8347, 0.249]], "relaxed_in": "r²SCAN", "starting_structure": "a calculated one from the Open Quantum Materials Database"}, "values": {"mean_charges_e": {"Sr": 1.45, "Ca": 1.43, "Pd": -0.34, "Pt": -0.5}, "charges_of_unlike_sites_e": {"Pt1": -0.33, "Pt2": -0.55}, "mean_basin_volumes_Å3": {"Sr": 16.8, "Ca": 12.9, "Pd": 18.7, "Pt": 20.3}}, "ground_state": {"method": "r²SCAN", "program": "our DFT code", "energy_above_hull_meV_per_atom": 42, "magnetic_order": "none"}, "run_times": {"this_property": ["Our DFT code, r²SCAN single point with Bader charges (12 atoms, 500 k-points): 35 s on 4 vCPUs (AMD EPYC)."]}}